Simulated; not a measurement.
{"molecule": "SiCpCl2", "what": "The cross section and rate for the ionisation of dichloro(cyclopentadienyl)silicon by electrons, with its polarisability, in the gas", "formula": "C5H5Cl2Si", "ligands": {"Cp": "cyclopentadienyl"}, "about": "Each species is calculated as one molecule in vacuum, in its lowest form found. Molecules are chosen to fill series, and some have never been made.", "series": ["The ions of MCpCl2, in the gas", "The ions of SiCl2X, in the gas", "The ions of SiCpX2, in the gas", "The ions of SiCpClₙ, in the gas"], "method": {"structure": "The lowest form found of the neutral, a doublet, from starts that the learned potential OrbMol-v2 proposed. It was relaxed in ωB97X-D3(BJ), in PySCF.", "cross_section": "The binary-encounter-Bethe (BEB) model of Kim and Rudd (Phys. Rev. A 50, 3954), a formula with no fitted constant, on the binding and kinetic energies of Hartree–Fock orbitals from PySCF 2.15.1. Those are in def2-TZVP. The level with the largest share (80%) of the orbital that ωB97X-D3(BJ)'s ion lacks is moved to ωB97M-V's vertical ionisation energy, as is any that lies above that, and the others keep Hartree–Fock's energies, which are often too deep. The rates depend strongly on those levels, so they're rougher than the peak. It's the total over all the ions that a collision gives, but leaves out excitation followed by autoionisation. Orbitals of like energies are listed together. Atoms beyond Ne have that basis uncontracted, and SBKJC core potentials, after Huo and Kim (Chem. Phys. Lett. 319, 576). Ionisation from those cores is left out.", "on_G₀W₀'s_levels": "The same sum, on ωB97X-D3(BJ)'s orbitals in that basis, with their binding energies from PySCF's G₀W₀ (density-fitted, by analytic continuation), and with no level moved. Each estimates a band of the photoelectron spectrum, without spin–orbit coupling, though beyond about 20 eV a real band often breaks up into satellites. Levels that DFT puts deeper than 40 eV only keep DFT's energies, and are marked so. A level's make-up is Löwdin's, in the free atoms' orbitals. Each spin has levels of its own, which only roughly stand for the ion's multiplets.", "dipole_and_polarisability": "ωB97M-V without its VV10 term, in PySCF, with all electrons in x2c-TZVPPall and diffuse functions. The polarisability is the electronic part alone, from the dipole in small static fields."}, "checks_against_measurements": ["On 13 measured peak cross sections of main-group molecules (etchants, CO2 and halides of Si, Ga, Ge and Sn), BEB on Hartree–Fock's levels is off by a mean of 1.54 Å² (20.6%), and it misses the limits that were set beforehand (20% in values, 50% in their differences, and 85% of those with the right sign). Its mean signed error is -9.8%, and its largest is 3.71 Å². Its differences between related molecules are 38% off, and 10 of the 11 that are clearly not zero have the right sign. On those 13, BEB on G₀W₀'s levels is off by 22.7%, and misses the limits too. On 7 more (alcohols, oxides of nitrogen and C2H2), which are too few to judge, the two are off by 12.5% and 20.6%, or 16.1% and 19.5% with a rough value for SiMe4.", "The rates, and the cross sections away from the peak, aren't checked.", "On 240 measured photoelectron bands up to 20 eV, of 50 small closed-shell molecules with no metal (matched in order), G₀W₀ is off by a mean of 0.24 eV (1.6%) and at most 1.0 eV, which passes the limit of 3% that was set beforehand. On 58 measured first bands of closed shells, many with heavy atoms, G₀W₀ is off by a mean of 0.15 eV (1.3%) and at most 0.5 eV, which passes the limit of 3% that was set beforehand. Radicals' aren't checked.", "On 16 measured polarisabilities (of hydrides, halides, three metallocenes and OsO4), ωB97M-V is off by a mean of 0.31 Å³ (3.6%), which passes the limit of 6% that was set beforehand, as do its trends. It had no case like this one, so this counts as unchecked."], "vertical_ionisation_energy_eV": {"ωB97M-V": 8.28, "PBE0-D3(BJ)": 8.43, "r²SCAN-D4": 8.42, "B2GP-PLYP-D3(BJ)": 8.38, "CCSD(T)": 8.41}, "Hartree–Fock_orbitals_[binding_eV,kinetic_eV,electrons]": [[9.2, 29.4, 2], [9.6, 22.2, 1, "moved to the ionisation energy"], [10.9, 28.4, 1], [11.2, 27.4, 1], [12.5, 24.5, 2], [12.9, 23.7, 2], [13.1, 25.9, 2], [13.4, 21.7, 1], [13.9, 22.3, 1], [14.1, 33.2, 2], [14.4, 29.4, 2], [14.7, 34.9, 2], [15.1, 24.5, 2], [15.6, 34.6, 2], [16.0, 25.9, 2], [17.8, 20.0, 1], [18.7, 19.8, 1], [19.4, 25.3, 2], [20.3, 34.6, 2], [20.9, 34.6, 2], [26.3, 39.1, 2], [26.8, 41.8, 2], [29.7, 14.8, 2], [30.4, 14.0, 2], [31.9, 37.1, 2], [306.0, 435.9, 10]], "BEB_cross_section_Å²": {"10 eV": 0.366, "12 eV": 1.06, "15 eV": 2.9, "20 eV": 7.18, "30 eV": 13.4, "50 eV": 18.5, "70 eV": 19.4, "100 eV": 18.7, "200 eV": 14.6, "500 eV": 8.43, "1000 eV": 5.08}, "its_peak": {"eV": 72, "Å²": 19.4}, "BEB_rate_coefficient_for_Maxwellian_electrons_m³_per_s": {"kT = 2 eV": {"value": 6e-16, "with_the_methods'_highest_and_lowest_ionisation_energies": [5.8e-16, 6e-16]}, "kT = 3 eV": {"value": 4.4e-15, "with_the_methods'_highest_and_lowest_ionisation_energies": [4.3e-15, 4.4e-15]}, "kT = 5 eV": {"value": 2.7e-14, "with_the_methods'_highest_and_lowest_ionisation_energies": [2.6e-14, 2.7e-14]}, "kT = 10 eV": {"value": 1.4e-13, "with_the_methods'_highest_and_lowest_ionisation_energies": [1.4e-13, 1.4e-13]}}, "on_G₀W₀'s_levels": {"G₀W₀_levels_[binding_eV,kinetic_eV,electrons,make-up]": [[8.8, 20.8, 1, "40% Si 3p, 25% Cl 3p"], [8.9, 31.0, 2, "97% C 2p"], [10.5, 29.4, 1, "71% C 2p"], [10.7, 28.9, 1, "69% C 2p"], [11.8, 24.8, 2, "98% Cl 3p"], [12.1, 24.1, 2, "96% Cl 3p"], [12.3, 26.9, 2, "56% Cl 3p, 34% C 2p"], [12.7, 21.9, 1, "86% Cl 3p"], [13.0, 23.0, 1, "75% Cl 3p"], [13.2, 33.5, 3, "62% C 2p"], [13.4, 32.9, 3, "62% C 2p"], [14.1, 27.3, 1, "47% Cl 3p, 29% C 2p"], [14.2, 33.1, 2, "56% C 2p, 21% H 1s"], [14.3, 25.9, 1, "58% Cl 3p"], [14.7, 25.2, 2, "55% C 2p, 22% Cl 3p"], [16.6, 20.7, 1, "33% Cl 3p, 30% C 2p"], [17.0, 21.3, 1, "35% C 2p, 22% Cl 3p"], [17.6, 25.8, 2, "54% C 2p, 24% H 1s"], [18.2, 35.6, 2, "50% C 2p, 23% C 2s"], [18.6, 34.3, 2, "42% C 2p, 24% C 2s"], [22.7, 38.8, 2, "52% C 2s, 28% C 2p"], [22.9, 43.2, 2, "56% C 2s, 29% C 2p"], [25.1, 15.0, 2, "86% Cl 3s"], [25.8, 14.9, 2, "74% Cl 3s"], [26.9, 36.6, 2, "63% C 2s, 20% C 2p"], [280.0, 435.4, 10, "99% C 1s", "DFT's"]], "BEB_cross_section_Å²": {"10 eV": 0.334, "12 eV": 1.12, "15 eV": 3.69, "20 eV": 8.7, "30 eV": 15.7, "50 eV": 21.0, "70 eV": 21.9, "100 eV": 20.9, "200 eV": 16.1, "500 eV": 9.26, "1000 eV": 5.56}, "its_peak": {"eV": 68, "Å²": 21.9}, "BEB_rate_coefficient_for_Maxwellian_electrons_m³_per_s": {"kT = 2 eV": 6.8e-16, "kT = 3 eV": 5.1e-15, "kT = 5 eV": 3.2e-14, "kT = 10 eV": 1.6e-13}, "agreement": "Its first level, at 8.78 eV, is 6% above ωB97M-V's vertical ionisation energy. Its peak is 13% above that on Hartree–Fock's levels, and its rate at kT = 3 eV is 18% above theirs."}, "in_ωB97M-V": {"dipole_moment_D": 1.74, "mean_polarisability_Å³": 16.7}, "atoms_in_ωB97X-D3(BJ)_Å": "Si 0.000 0.000 0.000; C 2.189 2.292 -1.558; C 3.110 1.496 -0.749; C 2.474 1.078 0.375; C 1.052 1.542 0.319; C 0.988 2.363 -0.930; H 2.438 2.752 -2.516; H 4.146 1.276 -1.017; H 2.886 0.466 1.178; H 0.648 2.006 1.235; H 0.092 2.882 -1.276; Cl 0.129 -1.238 1.638; Cl -1.967 0.570 -0.191", "run_times": ["ωB97X-D3(BJ) relaxations of a neutral species, with its vibrations, and its single points in four functionals and with spin–orbit coupling, and its ions at that structure, its Hartree–Fock orbitals and its dipole in small fields, in PySCF (13 atoms): 1,148 s on 8 vCPUs (AMD EPYC).", "ωB97X-D3(BJ) single points of a neutral and its cation, with the neutral's Hartree–Fock orbitals and G0W0 levels, in PySCF (13 atoms): 202 s on 8 vCPUs (AMD EPYC)."]}